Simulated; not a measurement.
{"formula": "Ag2Ga2Se3S", "space_group": "C2", "property": "relaxed structure and formation energy", "method": {"name": "r²SCAN", "program": "dft", "known_error": "On compounds other than oxides and halides in our tests, it missed measured formation enthalpies by 0.06 eV per atom and volumes by 1.6% on average. Its competing phases and elements may have used one too. Put on one zero, their energies agreed within 0.13 meV per atom in nine of ten, but about one magnetic run in fifty ended in another state."}, "notes": ["The hull is built from a list of measured and predicted phases of these elements, in the same method. Most of those were relaxed by a learned potential and then loosely by DFT, which in a few left the potential's cell as it was.", "In our tests the cohesive energies of 22 transition metals missed by 0.4 eV per atom on average, and a compound carries its elements' errors in proportion.", "A label such as Se1 counts that element's sites, in the structure's order.", "The formation energy is relative to fcc Ag, α-Ga, trigonal Se and orthorhombic S₈.", "Our list of phases has no other structure of this formula, so none was compared.", "The relaxed crystal is itself among the listed phases, one from the Materials Project.", "r²SCAN puts Cu's and Ag's filled d levels too high, so such a compound's gap is typically 0.6 to 1.1 eV too narrow, and can close."], "structure": {"cell": {"a": 12.29, "b": 6.011, "c": 5.883, "beta": 118.43}, "sites": [["Ag", "4c", 0.1139, 0, 0.8276], ["Ga", "4c", 0.1246, 0.4961, 0.3764], ["Se", "2a", 0, 0.7206, 0], ["Se", "4c", 0.2429, 0.2359, 0.2699], ["S", "2b", 0, 0.3002, 0.5]], "relaxed_in": "r²SCAN", "before_relaxation": {"source": "a calculated one from the Materials Project", "space_group": "C2", "cell": {"a": 12.533, "b": 6.012, "c": 5.974, "beta": 118.05}, "sites": [["Ag", "4c", 0.1213, 0, 0.8629], ["Ga", "4c", 0.1218, 0.4833, 0.3805], ["Se", "2a", 0, 0.7076, 0], ["Se", "4c", 0.2496, 0.2397, 0.2788], ["S", "2b", 0, 0.274, 0.5]]}}, "values": {"formation_energy_eV_per_atom": -0.563, "energy_above_hull_meV_per_atom": 2, "cohesive_energy_eV_per_atom": 3.31, "band_gap_eV": 1.07, "gap_is_direct": true, "least_direct_gap_eV": 1.07, "density_g_per_cm3": 5.42, "volume_Å3_per_atom": 23.89, "magnetic_order": "none", "dimensions_of_bonding": 3, "is_polar": true, "nearest_neighbours_Å": {"Ga–S": 2.31, "Ga–Se": 2.41, "Ag–S": 2.52}, "neighbours": {"Ag": "1 S at 2.52 Å and 3 Se (1 at 2.63, 1 at 2.68 and 1 at 2.71 Å) [AgSSe₃ tetrahedron, angles 98 to 123°]", "Ga": "1 S at 2.31 Å and 3 Se (1 at 2.41 and 2 at 2.42 Å) [GaSSe₃ tetrahedron]", "Se1": "2 Ga at 2.42 Å (112° apart) and 2 Ag at 2.68 Å", "Se2": "2 Ga at 2.41 and 2.42 Å and 2 Ag at 2.63 and 2.71 Å", "S": "2 Ga at 2.31 Å and 2 Ag at 2.52 Å"}, "shortest_distances_of_other_pairs_Å": {"Ag–Ag": 3.52, "Ag–Ga": 3.93, "Ga–Ga": 3.97}, "lowest_mixture_of_other_formulas": [{"formula": "AgGaSe2", "space_group": "I-42d", "share_of_atoms": 0.75, "formation_energy_eV_per_atom": -0.542, "structure_is_from": "the Materials Project"}, {"formula": "AgGaS2", "space_group": "I-42d", "share_of_atoms": 0.25, "formation_energy_eV_per_atom": -0.634, "structure_is_from": "the Materials Project"}], "energy_above_that_mixture_meV_per_atom": 2}, "notes_on_the_results": {"notes": ["DFT reaches this structure both by itself and after a learned potential has taken the relaxation's first steps. No distortion of lower symmetry was looked for, except any that an order of spins or orbitals brings, so the crystal may be unstable against one.", "Through its 3 Se and 1 S, Ag shares corners with 4 Ag (Ag–S/Se–Ag 89 to 105°) and 8 Ga. Through its 3 Se and 1 S, Ga shares corners with 8 Ag and 4 Ga (Ga–S/Se–Ga 112 to 119°).", "No moments survive from a start with parallel spins.", "The band gap is direct, at Γ."]}, "run_times": {"relaxation_and_ground_state": ["r²SCAN single point, 3 runs (8 atoms): from 19 s (48 k-points, spin-polarised) to 27 s (200 k-points) on 4 vCPUs (AMD EPYC), summing to 66 s.", "r²SCAN relaxation, 2 runs (8 atoms): 28 s (60 k-points, 6 steps) and 31 s (48 k-points, 7 steps) on 4 vCPUs (AMD EPYC).", "r²SCAN single point with band energies, 2 runs (8 atoms, 60 k-points): 14 s (bands at 15 k-points) and 30 s (bands at 103 k-points) on 4 vCPUs (AMD EPYC).", "Together these used 11 vCPU-minutes."]}}